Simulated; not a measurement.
{"title": "Electromigration: the electrons' wind on Si as it jumps into a vacancy of ZrSi2", "method": "Plane-wave PAW DFT, at 570 eV with a Fermi–Dirac smearing of 0.1 eV and no spin–orbit coupling, in a cell of 120 sites at the cold lattice. r²SCAN relaxed this named jump's ends, from shaken starts, and its path, by a nudged elastic band of five images that also tried three routes to the side, and searched its start and top for lower electronic states. Other routes through the crystal weren't searched here. On a spline through that band, and with no further relaxation, 13 images gave self-consistent Hamiltonians on 4×4×4 k-points, which the program projected on s, p and d orbitals on 2×2×2. The highest energy is that of a parabola through the top three. The wind is from our own script, and not from that program. It sets each Hamiltonian into the infinite crystal, solves for the scattered waves at the Fermi level (broadened by 0.06 eV) to all orders, fills them as a current would with one relaxation time for all, and sums their work on the atom and its yielding neighbours. Between images it interpolates the Hamiltonians by a cubic, and takes more points of that wherever the force peaks. PBEsol, RPBE and LAK take the same path, scaled to each one's own volume of the crystal, and start from the same spin state. This is a jump in the bulk, whereas atoms in a thin line mostly move along its boundaries and faces. LAK's energies aren't given.", "our tests": "From cells of 64 sites to ones of 108 or 125, r²SCAN's K changed by 1 to 11% for the own atoms of Al, Cu and Mo, by 9 µΩ·cm (over half of a value near zero) for Rh's, and by 40% for Ni in NiAl. From about 100 sites to twice as many, it changed by 7% for that jump and by 4% for one of Al in CuAl2. Twice as many images changed it by 2% or less for Mn in Cu and Nb in Al3Nb, by 3 and 12 µΩ·cm (17% and nearly all, of values near zero) for Ir in IrAl and Rh in RhSi, and by 6 to 48% for Co in Cu, Rh, Ir, W and Co2Si, whose electronic state seems to switch on the way. A band of 11 images changed it by at most 5% in five crooked jumps, and twice the broadening raised Mo's by 11%. On unrelaxed jumps in PBEsol, a rough second route through the program's own linear response gave the force at the top within about 15% in Cu and Al and 35% in Mo. The single relaxation time is untested, and matters most where electrons and holes nearly cancel.", "lab check": "This method missed its lab check. Against 14 firmly measured effective charges times resistivities, nearly all in noble or simple metals, the main method had the wrong sign in 1 (sodium, whose cold cell distorted), and erred by a factor of 1.7 on average, with a wrong sign counted as tenfold. Against 14 less certain ones it had the wrong sign in 4, and the factor was 3.3. In transition metals its sign was wrong in 3 of 4. Most measurements include the direct force, and laboratories differ severalfold. We found none for Ru, Mo, Rh, Ir, W or a compound.", "host": {"formula": "ZrSi2", "structure": "C49", "space group": "Cmcm (63)", "a, b and c in r²SCAN, Å": [3.689, 14.871, 3.665]}, "jump": {"sites": "from the Si site 4c (number 1) to the Si site 4c (number 2)", "length, Å": 3.48, "in units of a, b and c": [-0.5, 0.2, 0.0], "its path, in r²SCAN": "With its copies this jump leads only along chains. By itself it then carries matter only that way, so K along the jump needn't be that of the drift. The path bends 0.8 Å off the straight line."}, "result": {"about": "K is the current's work over the whole jump, divided by the jump's length, the charge e and the current density. It's negative where the atom is pushed along the electrons' flow, towards the anode, and K over the metal's resistivity is the wind's part of this jump's effective charge Z*. The field's direct force isn't in it. An element's measured Z* combines all the jumps that carry it through the crystal, and a solute's also has the flow of vacancies around it.", "the wind's coefficient K, in µΩ·cm, for a current along the jump": {"r²SCAN": -12, "PBEsol": -21, "RPBE": -18, "LAK": -7}, "K with the Fermi level 0.05 eV lower and higher, in r²SCAN": [-5, -21], "direction": "The direction is uncertain, as a value lies within 20 µΩ·cm of zero or changes sign with the Fermi level. K's real sign may be the opposite, since this method often had the wrong sign against the few, uncertain measurements in transition metals. This record's doubts may reach the sign too.", "K for other currents, over the jump's length in their direction, in r²SCAN": {"along a": -140, "along b": 38}, "the size of its mean force at 10 MA/cm², in r²SCAN, eV/µm": 0.012, "the highest energy over the start, with no current, eV": {"r²SCAN": 1.14, "PBEsol": 1.18, "RPBE": 1.08}, "rates": {"about": "The common logarithm of (kT/h) exp(−E/kT), per second, for this jump once the vacancy is there, with the highest energy as E. The prefactor is assumed, so it may be a power of ten or two off. In our tests, larger cells changed such barriers by up to 7%, or by up to about 2.5 powers of ten at 105 °C.", "105 °C": {"r²SCAN": -2.3, "PBEsol": -2.8, "RPBE": -1.5}, "400 °C": {"r²SCAN": 4.6, "PBEsol": 4.3, "RPBE": 5.1}}, "the highest energy over the end, for the jump back, eV": {"r²SCAN": 1.59, "PBEsol": 1.6, "RPBE": 1.48}}, "along the path, in r²SCAN": {"the atom's progress along the jump at each image, Å": [0.11, 0.35, 0.6, 0.88, 1.16, 1.44, 1.74, 2.05, 2.36, 2.65, 2.92, 3.18, 3.43], "energy at each image, eV": [0.0, 0.11, 0.33, 0.56, 0.74, 0.85, 0.94, 1.09, 1.11, 0.81, 0.28, -0.22, -0.45], "K in each stretch between images, µΩ·cm": [-58, -54, -32, -8, -12, -46, -77, -44, 37, 71, 53, 34], "its nearest atoms in r²SCAN, Å": {"at the start": ["2 Si at 2.41", "2 Zr at 2.70", "1 Zr at 2.73", "1 Zr at 2.74"], "at the top": ["1 Si at 2.29", "1 Si at 2.30", "1 Si at 2.67", "2 Zr at 2.67"]}, "the whole defect's resistivity, µΩ·cm per at.%": {"by our script, with Ziman's formula, along the jump": {"at the start": 90.4, "at the middle image": 81.8}, "at the start, as a mean over directions": {"by that formula": 63.1, "by the program's own solver, in r²SCAN": 44.9}}}, "doubts": ["Some of these results are doubtful; see the notes after them."], "series": ["The electrons' wind on the host atoms in conductors for wiring"], "structures, in r²SCAN": {"crystal": {"primitive vectors, Å": [[0.0, 0.0, -3.6654], [-3.6887, 0.0, 0.0], [-1.8443, 7.4354, 0.0]], "atoms, Å": ["Zr -3.6887 1.575 -0.9164", "Zr -1.8443 5.8604 -2.7491", "Si -1.8443 0.7683 -2.7491", "Si -3.6887 6.6671 -0.9164", "Si -1.8443 3.7137 -0.9164", "Si -3.6887 3.7217 -2.7491"], "supercell, in primitive vectors": [[-2, -2, -1], [2, -2, -1], [2, -3, 1]]}, "the jump's two sites, Å": [[-1.8443, 0.7683, -2.7491], [-3.6887, 3.7217, -2.7491]], "the atom and its nearest at the start, from its first site": ["Si -0.042 0.103 0", "Si -0.007 -1.489 -1.815", "Si -0.007 -1.489 1.814", "Zr -1.844 0.813 -1.886", "Zr -1.845 0.812 1.885", "Zr 1.858 0.804 1.836", "Zr 1.86 0.804 -1.837", "Zr -1.844 -2.336 -0.001", "Zr 1.842 -2.335 0", "Si 0.008 2.952 -1.827", "Si 0.008 2.952 1.827", "Si 1.827 2.951 0.001", "Si -3.647 0.101 0", "Si 0.005 0.012 -3.672", "Si 0.004 0.011 3.672", "Si 3.693 0.004 0", "Si -3.679 -1.489 -1.815", "Si -3.68 -1.49 1.815", "Si 3.686 -1.53 -1.833", "Si 3.685 -1.53 1.834", "Si 0.005 -4.481 0"], "the atom and its nearest at the top, from its first site": ["Si -0.647 2.238 0", "Si 0.03 2.996 -2.057", "Si 0.031 2.999 2.056", "Si 1.927 2.939 0.001", "Zr -1.849 0.789 -1.896", "Zr -1.849 0.789 1.896", "Zr 0.052 5.053 0.001", "Zr 1.837 0.824 1.857", "Zr 1.838 0.823 -1.858", "Si -3.687 2.952 1.829", "Si -3.688 2.951 -1.83", "Si -3.628 0.028 0", "Si -1.874 2.964 3.678", "Si -1.875 2.965 -3.679", "Si -0.002 -1.295 -1.677", "Si -0.002 -1.297 1.677", "Si -1.843 5.824 -1.814", "Si -1.843 5.826 1.815", "Zr -3.744 5.118 0", "Si 0.001 -0.045 3.666", "Si 0.002 -0.044 -3.667"]}, "notes_on_the_results": {"doubts": ["Our script's resistivity of the defect at rest is 41% above that of the program's own solver, so its models or its single relaxation time may not suit this case."]}, "run_times": ["r²SCAN relaxation of the perfect crystal (6 atoms): 23 s on 8 vCPUs (AMD EPYC).", "r²SCAN relaxations and nudged elastic band in the DFT code (119 atoms): 3,887 s on 16 vCPUs (AMD EPYC).", "r²SCAN single points along a jump, with their models in local orbitals, in the DFT code (119 atoms): 6,722 s on 32 vCPUs (Intel Xeon).", "PBEsol stresses of the perfect crystal, for its volume, in the DFT code (6 atoms): 41 s on 8 vCPUs (AMD EPYC).", "PBEsol single points along a jump, with their models in local orbitals, in the DFT code (119 atoms): 2,247 s on 32 vCPUs (AMD EPYC).", "RPBE stresses of the perfect crystal, for its volume, in the DFT code (6 atoms): 40 s on 8 vCPUs (AMD EPYC).", "RPBE single points along a jump, with their models in local orbitals, in the DFT code (119 atoms): 2,505 s on 32 vCPUs (AMD EPYC).", "LAK stresses of the perfect crystal, for its volume, in the DFT code (6 atoms): 53 s on 8 vCPUs (AMD EPYC).", "LAK single points along a jump, with their models in local orbitals, in the DFT code (119 atoms): 3,274 s on 32 vCPUs (AMD EPYC).", "r²SCAN residual resistivity in the DFT code (119 atoms): 317 s on 16 vCPUs (AMD EPYC)."]}